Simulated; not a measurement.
{"material": "A free film of α (corundum, R-3c) Ga2O3 with (01-12) faces, 8 layers of cations thick, at its crystal's own lattice, bare", "series": ["A free film of a compound in the phase α (corundum, R-3c) with (01-12) faces, 8 layers of cations thick, at its crystal's own lattice, bare. What changes is the compound.", "A free film of Ga2O3, about 1.5 nm thick, at its crystal's own lattice, bare. What changes is the phase and its face.", "A free film of α (corundum, R-3c) Ga2O3 with (01-12) faces, at its crystal's own lattice, bare. What changes is the thickness.", "A free film of α (corundum, R-3c) Ga2O3 with (01-12) faces, 8 layers of cations thick, at its crystal's own lattice, with both faces ended alike. What changes is the ending."], "method": "Plane-wave PAW DFT in VASP 6.6.1, with static nuclei and a 600 eV cutoff, on a neutral periodic film of Ga16O24 with 14 Å of vacuum and a dipole correction. It was cut from the crystal's r²SCAN+rVV10 structure (indexed on a cell of 4.991, 4.991 and 13.437 Å at 90.0°, 90.0° and 120.0°), with a face of 4.991 × 5.326 Å at 90.0°. Energies are on a 2×3 k-mesh that is shifted off Γ. Levels are on a 4×4 one with Γ, which can miss a band's edge, and so are HSE06's energies, as differences from r²SCAN+rVV10's. One-shot HSE06 is HSE06's energy and levels on r²SCAN+rVV10's orbitals, without self-consistency. There is no vibrational energy, substrate or electrode. The learned potential PET-MAD, with an electrostatic term of ours, relaxed 319 arrangements of a face on 2 cuts of the crystal, with the inside held, and then 15 whole films. It also relaxed 1 start made from the forms that like films take at another thickness or strain, in a smaller cell or in a like compound. With steps from PET-MAD, r²SCAN+rVV10 relaxed 1 structure. No larger cell was searched, and no other phase unless this film or a like one fell into it. Every atom was free, with no symmetry. The other functionals' values are single points on that structure and on its crystal's. By our own marks, a film keeps its phase if at most a twentieth of its middle layers' bonds break, as few are new, and as vectors they lie within 0.35 Å of the crystal's on average. A bond that moves by over 1.2 Å counts as broken.", "known_errors": ["r²SCAN+rVV10's bare surface energies, as means over Wulff shapes, against 17 measured on oxides, nearly all by calorimetry on powders: 28% off on average (our mark is 25%), and 7 are too large in size; the changes between them are 79% off (mark 50%), and 37 of 49 go the right way. This missed our marks. The measurements disagree too: monoclinic ZrO2 has 3.45 J/m² by its heat of solution (Radha et al., 2009), and 1.93 by that of adsorbing water (Drazin and Castro, 2015).", "r²SCAN+rVV10's shifts of the outer atoms, against 18 from diffraction on TiO2, Al2O3, MgO and ZnO: 64% off on average (our mark is 40%), and 12 are too large in size; 16 of 18 have the right sign. This missed our marks.", "The crystals' ionisation energies in HSE06, one-shot or self-consistent, against 9 from photoemission on oxides and GaN: 7% off on average (our mark is 10%), and 3 are too large in size; the changes between them are 71% off (mark 50%), and 24 of 27 go the right way. This missed our marks.", "A search with twice the effort, from another seed, found a lower form, by over 0.02 J/m², in 0 of 40 bare films that keep their phase. The largest gain was 0.00 J/m², or 0% of their mean surface energy.", "The records give the forms so found, but a film with no such start may have missed as much.", "In PBEsol, Quantum ESPRESSO's energies for each area differ from VASP's by 1.1% on average, in 82 of our bare films.", "On average over the 11 of our bare Ga2O3 films that had both, one-shot HSE06 differs from self-consistent HSE06 by 0.3% in the energy for each area, +0.09 eV (+1.2%) in the ionisation energy and +0.02 eV (+0.5%) in the gap."], "thickness_at_the_crystal's_density_nm": 1.45, "r²SCAN+rVV10_phase": "Of the 64 bonds that its middle has as cut, it has broken 0, and it has made 0 new. As vectors they lie 0.05 Å from the crystal's. The coordination there is 5.7. So it keeps its phase.", "energies": {"about": "The film's energy over that of its crystal, for the area of its two faces, so it's their mean.", "surface_energy_J_per_m2": {"r²SCAN+rVV10": 1.782, "r²SCAN": 1.536, "PBEsol": 1.393, "LDA": 1.598, "one-shot HSE06": 1.393, "spread_as_percent_of_the_main_value": 22}, "the_compound's_usual_phase": "β (C2/m)", "the_film's_energy_over_that_phase's_crystal_meV_per_cation": {"r²SCAN+rVV10": 368.2, "r²SCAN": 347.0, "PBEsol": 313.5, "LDA": 325.3, "one-shot HSE06": 361.4}, "its_own_crystal's_part_of_that_meV_per_cation": {"r²SCAN+rVV10": -1.3, "r²SCAN": 28.6, "PBEsol": 24.7, "LDA": -6.1, "one-shot HSE06": 72.4}}, "r²SCAN+rVV10_stress": {"about": "The film's stress beyond its crystal's, as the mean of its two faces. It's positive where a face would shrink, and x is along the cell's first axis.", "surface_stress_N_per_m": {"xx": -0.21, "yy": 1.56, "xy": 0.0}}, "levels_eV": {"the_top's_vacuum_over_the_bottom's": {"r²SCAN+rVV10": 0.0, "r²SCAN": 0.0, "PBEsol": 0.0, "LDA": 0.0}, "about_the_edges": "Against the vacuum beside each face. The film's own edges are its last filled and first empty levels, wherever in the film they lie. The crystal's edges are those of the bulk, placed by the mean potential at the middle layers' cations, so they leave out surface states and confinement.", "the_film's_own_edges": {"r²SCAN+rVV10": {"top": {"ionisation_energy": 6.97, "electron_affinity": 4.03}, "bottom": {"ionisation_energy": 6.97, "electron_affinity": 4.03}, "gap": 2.94}, "one-shot HSE06": {"top": {"ionisation_energy": 7.8, "electron_affinity": 3.74}, "bottom": {"ionisation_energy": 7.79, "electron_affinity": 3.74}, "gap": 4.06}}, "the_crystal's_edges": {"r²SCAN+rVV10": {"top": {"ionisation_energy": 7.3, "electron_affinity": 3.8}, "bottom": {"ionisation_energy": 7.3, "electron_affinity": 3.8}, "gap": 3.5}, "one-shot HSE06": {"top": {"ionisation_energy": 8.08, "electron_affinity": 3.5}, "bottom": {"ionisation_energy": 8.07, "electron_affinity": 3.49}, "gap": 4.58}}}, "r²SCAN+rVV10_structure": {"about": "Coordinations are Hoppe's effective ones, with their weighted bond lengths. An anion's charge is Bader's, with its hydrogens'. A face's anions are those down to 1.2 Å under its outer layer of cations.", "space_group_within_0.05_A": "P2_1/c", "its_cut_leaves_two_like_faces": true, "the_crystal": {"coordination": 5.7, "bond_A": 1.984, "bader_charge_e": 1.98, "anions": ["6 O on 4 cations at 2.00 Å, -1.32 e"]}, "layers_of_cations_from_the_top": {"coordination": [4.7, 5.7, 5.7, 5.7, 5.7, 5.7, 5.7, 4.7], "bond_A": [1.941, 1.994, 1.977, 1.984, 1.984, 1.977, 1.994, 1.941], "bader_charge_e": [1.92, 1.96, 1.98, 1.98, 1.98, 1.98, 1.96, 1.92]}, "spacings_between_them_A": [1.376, 2.169, 1.513, 2.105, 1.513, 2.169, 1.376], "their_changes_from_the_crystal's_percent": [-10.2, 3.2, -1.3, 0.1, -1.3, 3.2, -10.2], "each_face's_anions_and_any_foreign_ones_inside": {"top": ["2 O on 3 cations at 1.94 Å, -1.26 e", "2 O on 4 cations at 2.02 Å, -1.29 e"], "bottom": ["2 O on 3 cations at 1.94 Å, -1.26 e", "2 O on 4 cations at 2.02 Å, -1.29 e"]}, "cell_A": [[4.991, 0.0, 0.0], [0.0, 5.326, 0.0], [0.0, 0.0, 27.0]], "fractional_positions": {"O": "0.3416 0.6539 0.7416; 0.1405 0.1540 0.7416; 0.7967 0.5431 0.7055; 0.6855 0.0431 0.7055; 0.1469 0.9023 0.6590; 0.3358 0.4023 0.6590; 0.6442 0.7352 0.6092; 0.8391 0.2352 0.6092; 0.2945 0.1032 0.5664; 0.1891 0.6032 0.5664; 0.6450 0.4708 0.5268; 0.8388 0.9708 0.5267; 0.3388 0.7965 0.4733; 0.1451 0.2965 0.4732; 0.6892 0.1641 0.4336; 0.7945 0.6641 0.4336; 0.3391 0.5321 0.3908; 0.1442 0.0321 0.3908; 0.8359 0.3648 0.3410; 0.6470 0.8649 0.3410; 0.1857 0.7241 0.2945; 0.2968 0.2241 0.2945; 0.6407 0.6131 0.2584; 0.8418 0.1131 0.2584", "Ga": "0.4591 0.3204 0.7263; 0.0230 0.8204 0.7263; 0.9844 0.2630 0.6753; 0.4979 0.7628 0.6753; 0.4927 0.3782 0.5950; 0.9908 0.8782 0.5950; 0.4908 0.8262 0.5390; 0.9933 0.3262 0.5390; 0.4933 0.4412 0.4610; 0.9908 0.9412 0.4610; 0.4908 0.8891 0.4050; 0.9927 0.3890 0.4050; 0.9980 0.0044 0.3247; 0.4845 0.5043 0.3247; 0.5231 0.9467 0.2737; 0.9592 0.4467 0.2737"}}, "run_times": ["a crystal's r²SCAN+rVV10 relaxation in VASP, with steps from PET-MAD, 2 runs (10 atoms): 616 to 629 s each on 16 vCPUs (AMD EPYC).", "a search of the faces with the learned potential PET-MAD, 3 runs (40 atoms): 86 to 152 s each on 16 vCPUs (AMD EPYC, Intel Xeon).", "a film's r²SCAN+rVV10 relaxation in VASP, with steps from PET-MAD (40 atoms): 837 s on 16 vCPUs (AMD EPYC).", "relaxations with the learned potential PET-MAD, 2 runs (40 atoms): 22 to 33 s each on 8 vCPUs (AMD EPYC).", "a film's single points in VASP, in r²SCAN+rVV10, r²SCAN, PBEsol and the LDA, with Bader's charges by critic2 (40 atoms): 640 s on 16 vCPUs (Intel Xeon).", "a film's one-shot HSE06 single point in VASP, after one in r²SCAN+rVV10 (40 atoms): 1,359 s on 16 vCPUs (Intel Xeon).", "a crystal's single points in VASP, in r²SCAN+rVV10, r²SCAN, PBEsol and the LDA, with Bader's charges by critic2 (10 atoms): 284 s on 8 vCPUs (AMD EPYC).", "a crystal's one-shot HSE06 single point in VASP, after one in r²SCAN+rVV10, 3 runs (10 atoms): 357 to 472 s each on 16 vCPUs (AMD EPYC, Intel Xeon).", "a crystal's single points in VASP, in r²SCAN+rVV10, r²SCAN, PBEsol and the LDA, with Bader's charges by critic2, 2 runs (10 atoms): 281 to 400 s each on 16 vCPUs (AMD EPYC, Intel Xeon)."]}